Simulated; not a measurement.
{"formula": "H2S·2HF", "space_group": "P1", "property": "band gap", "method": {"name": "HSE06, without phonons or spin–orbit coupling, but for the values that name the coupling", "program": "dft", "known_error": "In our tests on crystals of molecules or rare-gas atoms, HSE06's gap was 2 to 4.6 eV narrower than our G₀W₀'s and 3.8 narrower than one measured band gap, though 0.3 above one edge of absorption."}, "caution": "The crystal's structure or ground state is in some doubt; see the notes after the results.", "values": {"band_gap_eV": 6.28, "gap_type": "direct", "valence_top_at": "Γ", "conduction_bottom_at": "Γ", "least_direct_gap_eV": 6.28, "band_gap_with_spin_orbit_eV": 6.28}, "structure": {"cell": {"a": 4.527, "b": 4.04, "c": 4.959, "alpha": 93.07, "beta": 85.35, "gamma": 79.53}, "sites": [["H", "1a", 0, 0, 0], ["H", "1a", 0.2541, 0.7805, 0.5144], ["H", "1a", 0.6613, 0.4852, 0.3386], ["H", "1a", 0.7662, -0.0515, 0.6915], ["S", "1a", 0.969, 0.7467, 0.8226], ["F", "1a", 0.3918, 0.7859, 0.3511], ["F", "1a", 0.8295, 0.3117, 0.3597]], "relaxed_in": "r²SCAN+rVV10", "starting_structure": "a calculated one from the Alexandria database"}, "ground_state": {"method": "r²SCAN+rVV10", "program": "dft", "energy_above_hull_meV_per_atom": 31, "band_gap_eV": 5.41, "magnetic_order": "none"}, "notes_on_the_results": {"notes": ["Spin–orbit coupling doesn't change the gap in r²SCAN on this structure, and so is taken not to change HSE06's.", "The remaining notes are on the crystal's structure and ground state.", "The crystal's relaxation moved far from the starting structure."]}, "run_times": {"this_property": ["HSE06 single point with band energies (7 atoms, 60 k-points, bands at 5 k-points): 8 s on 16 vCPUs (Intel Xeon).", "r²SCAN single point, 2 runs (7 atoms): 8 s (120 k-points) and 16 s (432 k-points) on 4 vCPUs (Intel Xeon).", "r²SCAN single point with band energies (7 atoms, 120 k-points, bands at 334 k-points): 7 s on 16 vCPUs (Intel Xeon).", "r²SCAN single point with band energies (7 atoms, 120 k-points, bands at 7 k-points): 7 s on 4 vCPUs (Intel Xeon).", "r²SCAN+SOC single point with band energies (7 atoms, 120 k-points, with a search for the band edges over many further k-points): 13 s on 16 vCPUs (Intel Xeon).", "Together these used 9.5 vCPU-minutes.", "Of these, the runs added for a study of the band edges with spin–orbit coupling (methods run: r²SCAN, r²SCAN+SOC) used 7.4 vCPU-minutes.", "A calculation may also rest on runs that weren't added for it."]}}